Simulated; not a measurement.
{"formula": "Y2Pt3ZnAl4", "space_group": "P-4m2", "property": "relaxed structure and formation energy", "method": {"name": "r²SCAN", "program": "dft", "known_error": "On alloys and other crystals with few anions or none in our tests, it missed measured formation enthalpies by 0.05 eV per atom and volumes by 1.5% on average. Its competing phases and elements may have used any of our builds. Put on one zero, their energies agreed within 0.13 meV per atom in nine of ten, but about one magnetic run in fifty ended in another state."}, "notes": ["A learned potential took the relaxation's first steps, and DFT finished it. No distortion of lower symmetry was looked for, except any that an order of spins or orbitals brings, so the crystal may be unstable against one.", "The values with spin–orbit coupling rest on a further run, with no atom moved. All the others leave it out.", "The hull is built from a list of measured and predicted phases of these elements, in the same method. Most of those were relaxed by a learned potential and then loosely by DFT, which in a few left the potential's cell as it was.", "In our tests the cohesive energies of 22 transition metals missed by 0.4 eV per atom on average, and a compound carries its elements' errors in proportion.", "The states at the Fermi level are averaged over about 0.1 eV.", "A label such as Pt1 counts that element's sites, in the structure's order.", "The formation energy is relative to hcp Y (ferromagnetic in r²SCAN, unlike the real metal; the moments lower that metal by about 40 meV per Y atom), fcc Pt, hcp Zn and fcc Al.", "Our list of phases has no other structure of this formula, so none was compared."], "values": {"formation_energy_eV_per_atom": -1.041, "energy_above_hull_meV_per_atom": 33, "cohesive_energy_eV_per_atom": 5.15, "band_gap_eV": 0.0, "states_at_fermi_level_per_eV_per_atom": 0.58, "unenhanced_sommerfeld_coefficient_mJ_per_K2_per_mol_of_atoms": 1.37, "density_g_per_cm3": 8.48, "volume_Å3_per_atom": 18.33, "magnetic_order": "none", "formation_energy_with_spin_orbit_eV_per_atom": -1.034, "band_gap_with_spin_orbit_eV": 0.0, "states_at_fermi_level_with_spin_orbit_per_eV_per_atom": 0.56, "dimensions_of_bonding": 3, "is_polar": false, "nearest_neighbours_Å": {"Pt–Al": 2.45, "Zn–Al": 2.52, "Y–Pt": 3.19}, "neighbours": {"Y": "6 Pt (4 at 3.19 and 2 at 3.37 Å), 8 Al (4 at 3.19 and 4 at 3.36 Å) and 2 Zn at 3.37 Å", "Pt1": "4 Al at 2.52 Å, 4 Zn at 2.95 Å and 4 Y at 3.37 Å [distorted cuboctahedron]", "Pt2": "5 Al (1 at 2.45 and 4 at 2.52 Å) and 4 Y at 3.19 Å", "Zn": "4 Al at 2.52 Å, 4 Pt at 2.95 Å and 4 Y at 3.37 Å [distorted cuboctahedron]", "Al1 and Al2": "4 Pt at 2.52 Å, 4 Al at 2.95 Å and 4 Y at 3.36 Å [distorted cuboctahedron]", "Al3": "3 Pt (1 at 2.45 and 2 at 2.52 Å), 2 Zn at 2.52 Å and 4 Y at 3.19 Å"}, "lowest_mixture_of_other_formulas": [{"formula": "Y3Pt5Al6", "space_group": "Immm", "share_of_atoms": 0.674, "formation_energy_eV_per_atom": -1.199, "structure_is_from": "our own calculations"}, {"formula": "Y4Pt9Al24", "space_group": "P-1", "share_of_atoms": 0.128, "formation_energy_eV_per_atom": -0.993, "structure_is_by_analogy": true}, {"formula": "Y3Zn22", "space_group": "I4_1/amd", "share_of_atoms": 0.114, "formation_energy_eV_per_atom": -0.3, "structure_is_by_analogy": true}, {"formula": "YPtAl", "space_group": "Pnma", "share_of_atoms": 0.084, "formation_energy_eV_per_atom": -1.241, "structure_is_from": "the Materials Project"}], "energy_above_that_mixture_meV_per_atom": 33}, "structure": {"cell": {"a": 4.167, "c": 10.556}, "sites": [["Y", "2g", 0, 0.5, 0.2508], ["Pt", "1a", 0, 0, 0], ["Pt", "2g", 0, 0.5, 0.6343], ["Zn", "1b", 0.5, 0.5, 0], ["Al", "1c", 0.5, 0.5, 0.5], ["Al", "1d", 0, 0, 0.5], ["Al", "2g", 0, 0.5, 0.8661]], "relaxed_in": "r²SCAN", "before_relaxation": {"source": "a calculated one from the Alexandria database", "space_group": "P-4m2", "cell": {"a": 4.181, "c": 10.666}, "sites": [["Y", "2g", 0, 0.5, 0.252], ["Pt", "1a", 0, 0, 0], ["Pt", "2g", 0, 0.5, 0.6351], ["Zn", "1b", 0.5, 0.5, 0], ["Al", "1c", 0.5, 0.5, 0.5], ["Al", "1d", 0, 0, 0.5], ["Al", "2g", 0, 0.5, 0.8663]]}}, "notes_on_the_results": {"notes": ["No lower state came from starting with parallel or opposed spins."]}, "run_times": {"relaxation_and_ground_state": ["The learned potential PET-MAD, first guess at the structure, which DFT may not use (10 atoms): 12 s on 4 vCPUs (Intel Xeon).", "r²SCAN single point, 8 runs (10 atoms): from 9 s (216 k-points, light settings) to 22 s (196 k-points, spin-polarised, light settings) on 4 vCPUs (AMD EPYC), summing to 2.0 min.", "r²SCAN single point, 4 runs (20 atoms, spin-polarised, light settings): from 10 s (98 k-points) to 23 s (108 k-points) on 16 vCPUs (AMD EPYC), summing to 67 s.", "r²SCAN relaxation (10 atoms, 200 k-points, 5 steps): 22 s on 4 vCPUs (AMD EPYC).", "r²SCAN relaxation (10 atoms, 486 k-points, 4 steps): 11 s on 16 vCPUs (AMD EPYC).", "r²SCAN single point with band energies (10 atoms, 256 k-points, bands at 126 k-points): 11 s on 16 vCPUs (AMD EPYC).", "r²SCAN single point with density of states (10 atoms, 147 k-points, 1,176-point k-mesh for the density of states): 15 s on 4 vCPUs (AMD EPYC).", "r²SCAN+SOC single point with density of states (10 atoms, 147 k-points, 1,176-point k-mesh for the density of states): 25 s on 16 vCPUs (AMD EPYC).", "Together these used 42 vCPU-minutes."]}}